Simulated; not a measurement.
{"formula": "LiCdP", "space_group": "F-43m", "property": "relaxed structure and ground state", "method": {"name": "r²SCAN+rVV10", "program": "dft", "in_general": "The crystal is relaxed with density functional theory in a plane-wave PAW code, using r²SCAN+rVV10, with spin. That is r²SCAN, a meta-GGA functional, with the nonlocal rVV10 term for dispersion forces. DFT starts from a learned potential's guess (PET-MAD or PET-OMat) where that lies near the starting structure, and from the starting structure too where the guess goes far. A few collinear magnetic orders are tried wherever a moment survives, and the relaxation keeps the starting symmetry unless such an order lowers it. All this is at 0 K, for perfectly ordered crystals, without zero-point energy, spin–orbit coupling or a Hubbard U."}, "values": {"volume_Å3_per_atom": 18.62, "density_g_per_cm3": 4.47, "formation_energy_eV_per_atom": -0.555, "cohesive_energy_eV_per_atom": 2.72, "band_gap_eV": 1.12, "least_direct_gap_eV": 1.12, "magnetic_order": "none"}, "structure": {"cell": {"a": 6.068}, "sites": [["Li", "4a", 0, 0, 0], ["Cd", "4b", 0.5, 0.5, 0.5], ["P", "4c", 0.25, 0.25, 0.25]], "relaxed_in": "r²SCAN+rVV10", "starting_structure": "a calculated one from the Open Quantum Materials Database", "before_relaxation": {"space_group": "F-43m", "cell": {"a": 6.094}, "sites": [["Li", "4a", 0, 0, 0], ["Cd", "4b", 0.5, 0.5, 0.5], ["P", "4c", 0.25, 0.25, 0.25]]}}, "notes_on_the_results": {"notes": ["Relaxed LiCdP: space group F-43m, 3 atoms in the primitive cell, 18.62 Å³ per atom, 4.47 g/cm³", "Neighbours: Li has 4 P at 2.63 Å and 6 Cd at 3.03 Å [LiP₄ tetrahedron]. Cd has 4 P at 2.63 Å and 6 Li at 3.03 Å [CdP₄ tetrahedron]. P has 4 Cd at 2.63 Å and 4 Li at 2.63 Å [PCd₄Li₄ cube].", "Formation energy: −0.555 eV per atom, from bcc Li (space group Im-3m), hcp Cd (space group P6_3/mmc) and black P (space group Cmce; measured enthalpies usually start from red P or else from white P, which lies higher).", "Magnetism: no moments survive from a start with parallel spins.", "Band gap (r²SCAN+rVV10): 1.12 eV, direct, at Γ."]}, "run_times": {"this_calculation": ["The learned potential PET-MAD, first guess at the structure, which DFT may not use (3 atoms): 7 s on 4 vCPUs (AMD EPYC).", "r²SCAN+rVV10 single point, 2 runs (3 atoms): 3 s (9×9×9 k-mesh) and 4 s (6×6×6 k-mesh, spin-polarised) on 4 vCPUs (AMD EPYC).", "r²SCAN+rVV10 relaxation (3 atoms, 6×6×6 k-mesh, 5 steps): 4 s on 4 vCPUs (AMD EPYC).", "r²SCAN+rVV10 single point with band energies, 2 runs (3 atoms, 6×6×6 k-mesh): 3 s (bands at 8 k-points) and 4 s (bands at 45 k-points) on 4 vCPUs (AMD EPYC).", "Together these used 1.7 vCPU-minutes."]}}